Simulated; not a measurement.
{"material": "ZrOs₂ on Si(111)", "family": "metallic compounds on silicon and germanium", "design": {"semiconductor": "Si", "face": "(111)", "contact": "ZrOs2"}, "name": "ZrOs₂ on Si(111)", "semiconductor": "Si", "semiconductor_face": "(111)", "contact": "ZrOs2", "contact_structure": "relaxed from COD 1539255", "contact_space_group": "P6_3/mmc", "spin": "none, so any magnetic order is left out", "terminating_element": null, "segregated_element": null, "method": "Periodic cells of alternating semiconductor and contact, each with two interfaces and its own orientation of the contact, which takes the strain. The learned potential PET-MAD chose each cell's endings and arrangement. Our DFT code then relaxed all but the semiconductor's middle in r²SCAN (PAW, 480 eV). A barrier joins r²SCAN's Fermi level to the bulk's HSE06 band edges through the electrostatic potential in that middle, with spin–orbit coupling in the valence edge. It and the interface energy are means of the cell's two interfaces. The interface energy is against the bulk semiconductor and the strained contact, whose strain energy is the learned potential's, at the chemical potentials given, which are in the middle of any range that is left free, and against the pure element for any added atoms. That with no reservoir has each cell at the potentials that favour it least, of those that the two crystals allow. A relaxation has settled once its forces are under 0.12 eV/Å and the next step promises under 0.03 eV, or once they are under 0.35 eV/Å and two steps have gained under 0.03 eV.", "check_against_measurements": {"summary": "This method failed its comparison with measurements on such contacts. Against published barriers of 12 compound contacts on Si and Ge, half of them sputtered nitrides and most with one reading, it was 0.30 eV off (root mean square). The difference between two contacts was 0.36 eV off, which is worse than the 0.26 eV of predicting none, and had the right sign in only 7 of 18 pairs that differ by 0.2 eV or more. Three of the nitrides, including the worst miss, had an amorphous layer at the interface, which the calculation lacks, but it fails without them too. SiGe and interface energies are unchecked. So these values are this method's, and aren't known to be a real contact's.", "properties": {}}, "notes": ["every interface is clean and at 0 K; the search lets the outer 3 to 4 Å of each crystal mix, which for a reactive metal can take up most or all of the contact, as that may be only 11 Å thick", "the search is short and can miss the lowest arrangement, and the barriers have no image lowering or band bending", "the k-mesh is shifted to leave out the zone's centre, so states at a band's very edge aren't sampled; a negative barrier means that the Fermi level lies in the band, and its size is rough", "VASP supplied the band edges' small steps from the k-mesh to the true extrema, and the spin–orbit shift"], "caution": "Some of these results are doubtful; see the notes after them.", "electron_barrier_eV": 0.46, "hole_barrier_eV": 0.66, "hse06_band_gap_eV": 1.12, "interface_energy_J_per_m2": 0.06, "interface_energy_with_no_reservoir_J_per_m2": 0.39, "values_are": "means over the cells", "cells_without_a_result": 0, "barrier_standard_error_eV": 0.1, "barrier_standard_error_is": "from the 0.14 eV by which such a contact's cells usually scatter", "chemical_potentials_against_the_elements_eV": {"Si": 0.0, "Zr": -0.65, "Os": -0.32}, "cells": [{"contact_face": "(10-10)", "contact_strains_percent": [2.7, -2.1], "area_angstrom2": 89.7, "formula": "Os42Si112Zr26", "electron_barrier_eV": 0.54, "hole_barrier_eV": 0.58, "interface_energy_J_per_m2": -0.09, "depth_of_the_deepest_atom_whose_bonding_differs_from_the_bulks_angstrom": 3.9, "k_mesh": [4, 4, 1], "largest_force_eV_per_angstrom": 0.073, "relaxation_settled": true, "thickest_mixed_layer_angstrom": 2.5, "contact_atoms": 68, "contact_atoms_over_3.6_angstrom_from_the_semiconductors": 37, "structure_from_the_learned_potential": {"lattice_angstrom": [[-1.923, 9.993, 0.0], [-7.693, -6.662, 0.0], [-0.759, -6.089, 36.591]], "species": ["Os", "Os", "Os", "Os", "Zr", "Zr", "Zr", "Zr", "Os", "Os", "Zr", "Zr", "Zr", "Zr", "Os", "Os", "Si", "Si", "Os", "Si", "Os", "Si", "Si", "Si", "Si", "Si", "Si", "Si", "Si", "Si", "Os", "Si", "Zr", "Si", "Si", "Si", "Si", "Si", "Si", "Si", "Si", "Si", "Si", "Si", "Si", "Si", "Si", "Si", "Si", "Si", "Si", "Si", "Si", "Si", "Si", "Si", "Si", "Si", "Si", "Si", "Si", "Si", "Si", "Si", "Si", "Si", "Si", "Si", "Si", "Si", "Si", "Si", "Si", "Si", "Si", "Si", "Si", "Si", "Si", "Si", "Si", "Si", "Si", "Si", "Si", "Si", "Si", "Si", "Si", "Si", "Si", "Si", "Si", "Si", "Si", "Si", "Si", "Si", "Si", "Si", "Si", "Si", "Si", "Si", "Si", "Si", "Si", "Si", "Si", "Si", "Si", "Si", "Si", "Si", "Si", "Si", "Si", "Si", "Zr", "Si", "Si", "Os", "Si", "Si", "Si", "Si", "Si", "Si", "Si", "Si", "Si", "Si", "Os", "Os", "Si", "Si", "Os", "Os", "Zr", "Zr", "Zr", "Zr", "Os", "Os", "Zr", "Zr", "Zr", "Zr", "Os", "Os", "Os", "Os", "Os", "Os", "Os", "Os", "Os", "Os", "Os", "Os", "Zr", "Zr", "Zr", "Zr", "Os", "Os", "Os", "Os", "Zr", "Zr", "Zr", "Zr", "Os", "Os", "Os", "Os", "Os", "Os", "Os", "Os"], "cartesian_positions_angstrom": [[-5.117, 7.236, -15.284], [-3.27, 8.812, -15.224], [-7.15, 5.469, -15.181], [-8.959, 3.892, -15.131], [-4.123, 0.127, -14.766], [-2.356, 5.947, -14.694], [-7.975, -3.2, -14.608], [-6.244, 2.562, -14.599], [-7.063, -0.259, -14.507], [-3.202, 3.011, -14.479], [-5.319, -2.429, -13.245], [-5.033, 5.136, -13.213], [-8.89, 1.777, -13.086], [-1.459, 0.901, -13.093], [-4.171, 7.919, -12.84], [-8.118, 4.723, -12.48], [-2.322, 4.002, -12.526], [-4.22, 2.259, -12.544], [-8.105, -1.144, -12.364], [-3.848, -0.477, -12.18], [-6.026, 0.659, -12.103], [-6.39, 3.237, -11.834], [-2.689, 6.262, -11.84], [-7.678, -3.509, -11.763], [-4.823, 6.793, -10.734], [-1.869, -0.782, -10.731], [-9.138, 3.22, -10.712], [-5.3, -3.678, -10.705], [-6.323, -1.414, -10.722], [-7.986, 0.692, -10.61], [-3.512, 1.046, -10.543], [-1.831, 2.658, -10.457], [-3.981, 4.229, -10.194], [-5.618, 2.002, -10.018], [-3.909, 6.732, -8.423], [-5.734, -3.366, -8.356], [-9.546, 3.351, -8.338], [-3.82, 0.074, -8.337], [-7.712, 0.052, -8.316], [-1.858, 3.346, -8.199], [-5.784, 3.292, -8.053], [-1.891, 1.1, -7.457], [-7.634, -2.18, -7.518], [-1.953, 7.789, -7.51], [-3.87, -2.176, -7.509], [-3.816, 4.48, -7.458], [-7.699, 4.461, -7.436], [-5.764, 1.043, -7.399], [-7.693, -2.221, -5.104], [-1.923, 7.773, -5.104], [-5.77, 1.11, -5.104], [-7.693, 4.442, -5.104], [-1.923, 1.11, -5.104], [-3.846, 4.442, -5.104], [-3.846, -2.221, -5.104], [-5.77, -1.11, -4.318], [-7.693, 2.221, -4.318], [-3.846, 2.221, -4.318], [-5.77, 5.552, -4.318], [-7.693, -4.442, -4.318], [-1.923, 5.552, -4.318], [-1.923, -1.11, -4.318], [-5.77, -1.11, -1.963], [-7.693, 2.221, -1.963], [-3.846, 2.221, -1.963], [-5.77, 5.552, -1.963], [-7.693, -4.442, -1.963], [-1.923, 5.552, -1.963], [-1.923, -1.11, -1.963], [-3.846, 0.0, -1.178], [-5.77, 3.331, -1.178], [-1.923, 3.331, -1.178], [-3.846, 6.662, -1.178], [-5.77, -3.331, -1.178], [-7.693, 0.0, -1.178], [-1.923, 9.993, -1.178], [-3.846, 0.0, 1.178], [-5.77, 3.331, 1.178], [-1.923, 3.331, 1.178], [-3.846, 6.662, 1.178], [-5.77, -3.331, 1.178], [-7.693, 0.0, 1.178], [-1.923, 9.993, 1.178], [-1.923, 1.11, 1.963], [-3.846, 4.442, 1.963], [-7.693, -2.221, 1.963], [-1.923, 7.773, 1.963], [-3.846, -2.221, 1.963], [-5.77, 1.11, 1.963], [-7.693, 4.442, 1.963], [-1.923, 1.11, 4.318], [-3.846, 4.442, 4.318], [-7.693, -2.221, 4.318], [-1.923, 7.773, 4.318], [-3.846, -2.221, 4.318], [-5.77, 1.11, 4.318], [-7.693, 4.442, 4.318], [-7.693, -4.442, 5.104], [-1.923, 5.552, 5.104], [-5.77, -1.11, 5.104], [-7.693, 2.221, 5.104], [-1.923, -1.11, 5.104], [-3.846, 2.221, 5.104], [-5.77, 5.552, 5.104], [-3.925, 2.178, 7.417], [-5.685, -1.139, 7.468], [-7.769, 2.281, 7.46], [-5.69, 5.516, 7.503], [-1.89, -1.156, 7.503], [-7.658, -4.52, 7.516], [-1.934, 5.547, 7.411], [-7.648, 0.006, 7.992], [-1.967, 3.291, 8.029], [-3.807, 0.007, 8.269], [-5.823, 3.293, 8.296], [-5.676, -3.361, 8.317], [-3.795, 6.626, 8.475], [-1.982, 9.986, 8.555], [-7.818, -2.456, 10.094], [-8.353, 0.482, 10.114], [-2.808, 3.516, 10.216], [-2.579, 5.836, 10.629], [-3.821, 0.376, 10.596], [-5.894, 3.178, 10.652], [-7.083, -5.268, 10.681], [-5.394, -3.597, 10.739], [-4.393, 7.437, 10.774], [-1.456, -0.435, 10.757], [-5.423, -1.284, 11.682], [-8.109, 2.096, 11.705], [-4.534, 5.021, 11.765], [-1.508, 2.127, 11.773], [-3.999, 2.398, 11.949], [-7.671, -0.466, 12.199], [-1.909, 4.488, 12.518], [-5.933, 1.116, 12.606], [-3.962, -3.113, 12.639], [-0.119, 0.255, 12.684], [-2.846, 7.339, 13.096], [-6.779, 4.098, 13.081], [-6.988, -3.435, 13.14], [-3.088, -0.227, 13.144], [-1.117, 5.297, 14.523], [-4.908, 1.944, 14.519], [-1.98, 2.375, 14.554], [-4.1, 4.812, 14.598], [-7.935, 1.525, 14.593], [-5.806, -0.963, 14.602], [-4.904, -3.845, 15.166], [-3.06, -2.298, 15.17], [-6.926, -5.593, 15.188], [-1.046, -0.527, 15.195], [-2.55, 6.931, 16.075], [-6.397, 3.603, 16.023], [-3.497, 0.251, 16.052], [-7.361, -3.058, 16.064], [-3.951, 2.784, 16.812], [-7.809, -0.535, 16.814], [-2.096, 4.399, 16.838], [-5.946, 1.069, 16.809], [-8.721, 2.39, 17.528], [-4.864, 5.717, 17.531], [-1.191, 1.482, 17.514], [-5.036, -1.864, 17.531], [-2.072, -1.408, 17.507], [-5.903, -4.717, 17.496], [-3.009, 3.617, 19.076], [-6.905, 0.237, 19.064], [-5.987, 3.118, 18.97], [-2.155, 6.47, 19.051], [-3.911, 0.728, 18.994], [-7.757, -2.606, 19.051], [-1.139, -0.575, 19.746], [-4.976, -3.912, 19.742], [-2.998, -2.212, 19.742], [-6.863, -5.525, 19.703], [-4.465, 5.246, 20.488], [-8.348, 1.937, 20.469], [-5.439, -1.406, 20.482], [-1.586, 1.946, 20.51]]}, "structure_relaxed_in_r2scan": {"lattice_angstrom": [[-1.923, 9.993, 0.0], [-7.693, -6.662, 0.0], [-0.799, -6.086, 36.571]], "species": ["Os", "Os", "Os", "Os", "Zr", "Zr", "Zr", "Zr", "Os", "Os", "Zr", "Zr", "Zr", "Zr", "Os", "Os", "Si", "Si", "Os", "Si", "Os", "Si", "Si", "Si", "Si", "Si", "Si", "Si", "Si", "Si", "Os", "Si", "Zr", "Si", "Si", "Si", "Si", "Si", "Si", "Si", "Si", "Si", "Si", "Si", "Si", "Si", "Si", "Si", "Si", "Si", "Si", "Si", "Si", "Si", "Si", "Si", "Si", "Si", "Si", "Si", "Si", "Si", "Si", "Si", "Si", "Si", "Si", "Si", "Si", "Si", "Si", "Si", "Si", "Si", "Si", "Si", "Si", "Si", "Si", "Si", "Si", "Si", "Si", "Si", "Si", "Si", "Si", "Si", "Si", "Si", "Si", "Si", "Si", "Si", "Si", "Si", "Si", "Si", "Si", "Si", "Si", "Si", "Si", "Si", "Si", "Si", "Si", "Si", "Si", "Si", "Si", "Si", "Si", "Si", "Si", "Si", "Si", "Si", "Zr", "Si", "Si", "Os", "Si", "Si", "Si", "Si", "Si", "Si", "Si", "Si", "Si", "Si", "Os", "Os", "Si", "Si", "Os", "Os", "Zr", "Zr", "Zr", "Zr", "Os", "Os", "Zr", "Zr", "Zr", "Zr", "Os", "Os", "Os", "Os", "Os", "Os", "Os", "Os", "Os", "Os", "Os", "Os", "Zr", "Zr", "Zr", "Zr", "Os", "Os", "Os", "Os", "Zr", "Zr", "Zr", "Zr", "Os", "Os", "Os", "Os", "Os", "Os", "Os", "Os"], "cartesian_positions_angstrom": [[-5.101, 7.254, -15.238], [-3.248, 8.802, -15.188], [-7.115, 5.469, -15.123], [-8.922, 3.887, -15.099], [-4.112, 0.157, -14.769], [-2.289, 5.951, -14.691], [-7.949, -3.163, -14.591], [-6.202, 2.531, -14.595], [-7.022, -0.266, -14.512], [-3.17, 3.036, -14.49], [-5.281, -2.439, -13.197], [-4.943, 5.093, -13.227], [-8.878, 1.8, -13.115], [-1.464, 0.964, -13.093], [-4.116, 7.898, -12.81], [-8.143, 4.748, -12.453], [-2.293, 3.997, -12.5], [-4.183, 2.198, -12.564], [-8.098, -1.102, -12.35], [-3.79, -0.427, -12.218], [-6.042, 0.676, -12.144], [-6.374, 3.258, -11.882], [-2.678, 6.241, -11.86], [-7.67, -3.456, -11.748], [-4.855, 6.726, -10.774], [-1.854, -0.75, -10.757], [-9.106, 3.214, -10.683], [-5.339, -3.727, -10.683], [-6.316, -1.398, -10.689], [-7.972, 0.745, -10.604], [-3.494, 1.056, -10.531], [-1.807, 2.643, -10.46], [-3.982, 4.2, -10.211], [-5.614, 2.024, -10.066], [-3.94, 6.729, -8.457], [-5.77, -3.348, -8.349], [-9.569, 3.333, -8.323], [-3.844, 0.075, -8.324], [-7.704, 0.014, -8.339], [-1.888, 3.34, -8.206], [-5.826, 3.267, -8.055], [-1.917, 1.097, -7.459], [-7.669, -2.191, -7.497], [-1.955, 7.758, -7.514], [-3.887, -2.176, -7.511], [-3.862, 4.474, -7.464], [-7.724, 4.467, -7.434], [-5.78, 1.018, -7.388], [-7.693, -2.221, -5.104], [-1.923, 7.773, -5.104], [-5.77, 1.11, -5.104], [-7.693, 4.442, -5.104], [-1.923, 1.11, -5.104], [-3.846, 4.442, -5.104], [-3.846, -2.221, -5.104], [-5.77, -1.11, -4.318], [-7.693, 2.221, -4.318], [-3.846, 2.221, -4.318], [-5.77, 5.552, -4.318], [-7.693, -4.442, -4.318], [-1.923, 5.552, -4.318], [-1.923, -1.11, -4.318], [-5.77, -1.11, -1.963], [-7.693, 2.221, -1.963], [-3.846, 2.221, -1.963], [-5.77, 5.552, -1.963], [-7.693, -4.442, -1.963], [-1.923, 5.552, -1.963], [-1.923, -1.11, -1.963], [-3.846, 0.0, -1.178], [-5.77, 3.331, -1.178], [-1.923, 3.331, -1.178], [-3.846, 6.662, -1.178], [-5.77, -3.331, -1.178], [-7.693, 0.0, -1.178], [-1.923, 9.993, -1.178], [-3.846, 0.0, 1.178], [-5.77, 3.331, 1.178], [-1.923, 3.331, 1.178], [-3.846, 6.662, 1.178], [-5.77, -3.331, 1.178], [-7.693, 0.0, 1.178], [-1.923, 9.993, 1.178], [-1.923, 1.11, 1.963], [-3.846, 4.442, 1.963], [-7.693, -2.221, 1.963], [-1.923, 7.773, 1.963], [-3.846, -2.221, 1.963], [-5.77, 1.11, 1.963], [-7.693, 4.442, 1.963], [-1.923, 1.11, 4.318], [-3.846, 4.442, 4.318], [-7.693, -2.221, 4.318], [-1.923, 7.773, 4.318], [-3.846, -2.221, 4.318], [-5.77, 1.11, 4.318], [-7.693, 4.442, 4.318], [-7.693, -4.442, 5.104], [-1.923, 5.552, 5.104], [-5.77, -1.11, 5.104], [-7.693, 2.221, 5.104], [-1.923, -1.11, 5.104], [-3.846, 2.221, 5.104], [-5.77, 5.552, 5.104], [-3.913, 2.171, 7.421], [-5.67, -1.162, 7.486], [-7.787, 2.292, 7.465], [-5.65, 5.523, 7.498], [-1.87, -1.169, 7.493], [-7.629, -4.549, 7.515], [-1.913, 5.545, 7.408], [-7.623, 0.005, 7.999], [-1.93, 3.272, 8.025], [-3.789, -0.006, 8.283], [-5.82, 3.293, 8.281], [-5.635, -3.41, 8.361], [-3.743, 6.614, 8.459], [-2.009, 9.99, 8.579], [-7.761, -2.395, 10.118], [-8.362, 0.463, 10.126], [-2.731, 3.546, 10.218], [-2.568, 5.851, 10.71], [-3.823, 0.428, 10.61], [-5.902, 3.202, 10.641], [-6.956, -5.289, 10.724], [-5.31, -3.596, 10.792], [-4.357, 7.435, 10.808], [-1.502, -0.418, 10.746], [-5.452, -1.279, 11.692], [-8.143, 2.103, 11.73], [-4.518, 5.039, 11.826], [-1.472, 2.134, 11.764], [-3.975, 2.451, 11.958], [-7.695, -0.419, 12.254], [-1.904, 4.464, 12.524], [-5.94, 1.162, 12.589], [-3.93, -3.056, 12.686], [-0.162, 0.272, 12.699], [-2.815, 7.364, 13.155], [-6.773, 4.111, 13.062], [-6.976, -3.426, 13.16], [-3.12, -0.22, 13.171], [-1.11, 5.277, 14.551], [-4.918, 1.948, 14.523], [-1.999, 2.404, 14.514], [-4.093, 4.832, 14.632], [-7.92, 1.55, 14.582], [-5.839, -0.926, 14.605], [-4.901, -3.823, 15.159], [-3.053, -2.293, 15.163], [-6.93, -5.571, 15.17], [-1.048, -0.51, 15.196], [-2.559, 6.946, 16.154], [-6.406, 3.621, 16.046], [-3.49, 0.273, 16.087], [-7.35, -3.05, 16.141], [-3.956, 2.794, 16.796], [-7.819, -0.524, 16.807], [-2.1, 4.416, 16.854], [-5.946, 1.079, 16.831], [-8.728, 2.418, 17.513], [-4.878, 5.733, 17.554], [-1.197, 1.496, 17.492], [-5.035, -1.861, 17.532], [-2.079, -1.38, 17.497], [-5.894, -4.727, 17.478], [-3.026, 3.624, 19.097], [-6.909, 0.252, 19.079], [-5.983, 3.11, 18.97], [-2.155, 6.482, 19.049], [-3.917, 0.746, 18.993], [-7.77, -2.588, 19.035], [-1.138, -0.568, 19.731], [-4.975, -3.896, 19.743], [-3.013, -2.199, 19.744], [-6.87, -5.529, 19.682], [-4.467, 5.248, 20.447], [-8.349, 1.933, 20.444], [-5.461, -1.388, 20.422], [-1.589, 1.962, 20.444]]}}, {"contact_face": "(0001)", "contact_strains_percent": [-2.1, -2.1], "area_angstrom2": 89.7, "formula": "Os53Si107Zr33", "electron_barrier_eV": 0.38, "hole_barrier_eV": 0.74, "interface_energy_J_per_m2": 0.21, "rough_electron_barriers_at_the_semiconductors_upper_and_lower_faces_from_the_field_in_its_middle_eV": [0.52, 0.23], "depth_of_the_deepest_atom_whose_bonding_differs_from_the_bulks_angstrom": 4.0, "k_mesh": [4, 4, 1], "largest_force_eV_per_angstrom": 0.105, "relaxation_settled": true, "thickest_mixed_layer_angstrom": 1.0, "contact_atoms": 86, "contact_atoms_over_3.6_angstrom_from_the_semiconductors": 60, "structure_from_the_learned_potential": {"lattice_angstrom": [[-1.923, 9.993, 0.0], [-7.693, -6.662, 0.0], [-0.329, 1.746, 38.325]], "species": ["Os", "Os", "Os", "Os", "Os", "Os", "Os", "Os", "Os", "Os", "Os", "Os", "Zr", "Zr", "Zr", "Zr", "Os", "Os", "Os", "Os", "Zr", "Zr", "Zr", "Zr", "Si", "Si", "Si", "Si", "Si", "Si", "Si", "Si", "Si", "Si", "Si", "Zr", "Si", "Si", "Si", "Si", "Si", "Si", "Si", "Si", "Si", "Si", "Si", "Si", "Si", "Si", "Si", "Si", "Si", "Si", "Si", "Si", "Si", "Si", "Si", "Si", "Si", "Si", "Si", "Si", "Si", "Si", "Si", "Si", "Si", "Si", "Si", "Si", "Si", "Si", "Si", "Si", "Si", "Si", "Si", "Si", "Si", "Si", "Si", "Si", "Si", "Si", "Si", "Si", "Si", "Si", "Si", "Si", "Si", "Si", "Si", "Si", "Si", "Si", "Si", "Si", "Si", "Si", "Si", "Si", "Si", "Si", "Si", "Si", "Si", "Si", "Si", "Si", "Si", "Si", "Si", "Si", "Si", "Si", "Si", "Si", "Si", "Os", "Si", "Si", "Si", "Si", "Si", "Si", "Si", "Si", "Si", "Si", "Si", "Zr", "Zr", "Zr", "Zr", "Os", "Os", "Os", "Os", "Zr", "Zr", "Zr", "Zr", "Os", "Os", "Os", "Os", "Os", "Os", "Os", "Os", "Os", "Os", "Os", "Os", "Zr", "Zr", "Zr", "Zr", "Os", "Os", "Os", "Os", "Zr", "Zr", "Zr", "Zr", "Os", "Os", "Os", "Os", "Os", "Os", "Os", "Os", "Os", "Os", "Os", "Os", "Zr", "Zr", "Zr", "Zr", "Os", "Os", "Os", "Os", "Zr", "Zr", "Zr", "Zr"], "cartesian_positions_angstrom": [[-3.399, 0.313, -15.003], [-6.366, 3.585, -15.004], [-7.718, -0.614, -14.967], [-4.388, 5.286, -14.991], [-5.386, -1.403, -14.976], [-2.912, -2.254, -14.973], [-3.887, 2.727, -14.968], [-2.488, 6.906, -14.939], [-8.217, 1.95, -14.919], [-7.256, -3.054, -14.856], [-1.524, 1.912, -14.832], [-6.774, -5.599, -14.834], [-1.984, 4.403, -13.434], [-5.833, 1.098, -13.448], [-4.878, -3.877, -13.411], [-0.985, -0.595, -13.353], [-3.927, -1.023, -12.805], [-4.969, 3.81, -12.779], [-8.658, 0.523, -12.724], [-7.73, -4.454, -12.498], [-3.919, 6.661, -12.421], [-2.945, 1.624, -12.182], [-6.738, -1.67, -12.191], [-7.75, 3.275, -12.16], [-3.391, 4.035, -11.033], [-1.556, 5.64, -10.968], [-5.852, 5.127, -10.938], [-4.336, -2.464, -10.931], [-2.42, -0.885, -10.875], [-7.212, 0.81, -10.79], [-0.529, 0.57, -10.758], [-5.367, 2.482, -10.703], [-4.833, 0.036, -10.692], [-6.133, -4.011, -10.68], [-1.182, 3.322, -10.653], [-2.109, 7.994, -10.072], [-3.91, 5.955, -9.902], [-3.919, -0.046, -8.386], [-7.657, 0.095, -8.38], [-5.66, 3.29, -8.369], [-5.81, -3.432, -8.335], [-0.04, 0.194, -8.315], [-1.77, 3.322, -8.301], [-3.791, 6.715, -7.804], [-3.93, -2.226, -7.483], [-7.631, -2.166, -7.49], [-3.742, 4.376, -7.453], [-7.628, 4.393, -7.484], [-2.002, 1.125, -7.482], [-5.752, 1.129, -7.449], [-1.812, 7.922, -7.406], [-7.693, -2.221, -5.104], [-1.923, 7.773, -5.104], [-5.77, 1.11, -5.104], [-7.693, 4.442, -5.104], [-1.923, 1.11, -5.104], [-3.846, 4.442, -5.104], [-3.846, -2.221, -5.104], [-5.77, -1.11, -4.318], [-7.693, 2.221, -4.318], [-3.846, 2.221, -4.318], [-5.77, 5.552, -4.318], [-7.693, -4.442, -4.318], [-1.923, 5.552, -4.318], [-1.923, -1.11, -4.318], [-5.77, -1.11, -1.963], [-7.693, 2.221, -1.963], [-3.846, 2.221, -1.963], [-5.77, 5.552, -1.963], [-7.693, -4.442, -1.963], [-1.923, 5.552, -1.963], [-1.923, -1.11, -1.963], [-3.846, 0.0, -1.178], [-5.77, 3.331, -1.178], [-1.923, 3.331, -1.178], [-3.846, 6.662, -1.178], [-5.77, -3.331, -1.178], [-7.693, 0.0, -1.178], [-1.923, 9.993, -1.178], [-3.846, 0.0, 1.178], [-5.77, 3.331, 1.178], [-1.923, 3.331, 1.178], [-3.846, 6.662, 1.178], [-5.77, -3.331, 1.178], [-7.693, 0.0, 1.178], [-1.923, 9.993, 1.178], [-1.923, 1.11, 1.963], [-3.846, 4.442, 1.963], [-7.693, -2.221, 1.963], [-1.923, 7.773, 1.963], [-3.846, -2.221, 1.963], [-5.77, 1.11, 1.963], [-7.693, 4.442, 1.963], [-1.923, 1.11, 4.318], [-3.846, 4.442, 4.318], [-7.693, -2.221, 4.318], [-1.923, 7.773, 4.318], [-3.846, -2.221, 4.318], [-5.77, 1.11, 4.318], [-7.693, 4.442, 4.318], [-7.693, -4.442, 5.104], [-1.923, 5.552, 5.104], [-5.77, -1.11, 5.104], [-7.693, 2.221, 5.104], [-1.923, -1.11, 5.104], [-3.846, 2.221, 5.104], [-5.77, 5.552, 5.104], [-5.87, 5.578, 7.387], [-5.784, -1.053, 7.439], [-2.01, -1.115, 7.46], [-7.678, -4.422, 7.463], [-3.832, 2.308, 7.511], [-1.987, 5.588, 7.483], [-0.066, -0.016, 8.195], [-3.98, 6.63, 8.193], [-5.798, 3.41, 8.24], [-7.724, 2.167, 7.551], [-1.852, 3.388, 8.333], [-5.764, -3.24, 8.335], [-3.867, 0.078, 8.348], [-7.746, -0.092, 8.363], [-1.251, 5.198, 10.12], [-3.604, 5.965, 10.434], [-0.419, 0.092, 10.51], [-4.37, -3.196, 10.504], [-6.7, -2.364, 10.525], [-4.731, -0.803, 10.536], [-5.734, 4.074, 10.528], [-2.742, 0.913, 10.547], [-0.94, 2.625, 10.566], [-7.566, 2.531, 10.632], [-5.244, 1.735, 10.614], [-1.815, 7.544, 10.593], [-6.199, -4.94, 11.841], [-7.108, 0.061, 11.819], [-3.268, 3.396, 11.85], [-2.296, -1.596, 11.904], [-5.163, 5.624, 12.315], [-9.06, 2.314, 12.541], [-4.201, 0.568, 12.489], [-8.098, -2.72, 12.535], [-2.266, 6.148, 13.049], [-5.23, -2.172, 13.08], [-6.155, 2.818, 13.098], [-1.356, 1.196, 13.139], [-6.667, 5.325, 14.571], [-4.202, 4.474, 14.577], [-4.698, 7.023, 14.576], [-8.052, 1.135, 14.659], [-2.839, 8.652, 14.688], [-8.548, 3.716, 14.69], [-3.738, 2.035, 14.661], [-5.716, 0.322, 14.662], [-7.588, -1.288, 14.669], [-1.874, 3.658, 14.675], [-3.245, -0.539, 14.684], [-7.087, -3.859, 14.683], [-5.186, -2.176, 16.244], [-1.348, 1.175, 16.279], [-6.15, 2.849, 16.248], [-2.321, 6.164, 16.238], [-8.083, -2.707, 16.857], [-4.242, 0.618, 16.839], [-9.035, 2.278, 16.85], [-5.197, 5.61, 16.79], [-7.12, 0.057, 17.428], [-3.27, 3.4, 17.417], [-6.151, -4.93, 17.427], [-2.309, -1.611, 17.418], [-6.596, -2.432, 19.04], [-2.744, 0.9, 19.01], [-7.554, 2.566, 19.022], [-3.708, 5.897, 18.985], [-4.727, -0.817, 19.008], [-0.879, 2.521, 19.04], [-5.686, 4.186, 18.99], [-1.842, 7.513, 19.025], [-4.253, -3.243, 18.994], [-0.409, 0.09, 19.02], [-5.217, 1.756, 19.015], [-1.368, 5.084, 19.044], [-7.12, 0.054, 20.617], [-3.259, 3.398, 20.61], [-6.162, -4.928, 20.616], [-2.306, -1.605, 20.608], [-8.078, -2.716, 21.245], [-4.234, 0.619, 21.174], [-9.038, 2.286, 21.198], [-5.194, 5.607, 21.165], [-5.217, -2.156, 21.775], [-1.328, 1.189, 21.8], [-6.162, 2.843, 21.748], [-2.298, 6.152, 21.777]]}, "structure_relaxed_in_r2scan": {"lattice_angstrom": [[-1.923, 9.993, 0.0], [-7.693, -6.662, 0.0], [-0.332, 1.754, 38.341]], "species": ["Os", "Os", "Os", "Os", "Os", "Os", "Os", "Os", "Os", "Os", "Os", "Os", "Zr", "Zr", "Zr", "Zr", "Os", "Os", "Os", "Os", "Zr", "Zr", "Zr", "Zr", "Si", "Si", "Si", "Si", "Si", "Si", "Si", "Si", "Si", "Si", "Si", "Zr", "Si", "Si", "Si", "Si", "Si", "Si", "Si", "Si", "Si", "Si", "Si", "Si", "Si", "Si", "Si", "Si", "Si", "Si", "Si", "Si", "Si", "Si", "Si", "Si", "Si", "Si", "Si", "Si", "Si", "Si", "Si", "Si", "Si", "Si", "Si", "Si", "Si", "Si", "Si", "Si", "Si", "Si", "Si", "Si", "Si", "Si", "Si", "Si", "Si", "Si", "Si", "Si", "Si", "Si", "Si", "Si", "Si", "Si", "Si", "Si", "Si", "Si", "Si", "Si", "Si", "Si", "Si", "Si", "Si", "Si", "Si", "Si", "Si", "Si", "Si", "Si", "Si", "Si", "Si", "Si", "Si", "Si", "Si", "Si", "Si", "Os", "Si", "Si", "Si", "Si", "Si", "Si", "Si", "Si", "Si", "Si", "Si", "Zr", "Zr", "Zr", "Zr", "Os", "Os", "Os", "Os", "Zr", "Zr", "Zr", "Zr", "Os", "Os", "Os", "Os", "Os", "Os", "Os", "Os", "Os", "Os", "Os", "Os", "Zr", "Zr", "Zr", "Zr", "Os", "Os", "Os", "Os", "Zr", "Zr", "Zr", "Zr", "Os", "Os", "Os", "Os", "Os", "Os", "Os", "Os", "Os", "Os", "Os", "Os", "Zr", "Zr", "Zr", "Zr", "Os", "Os", "Os", "Os", "Zr", "Zr", "Zr", "Zr"], "cartesian_positions_angstrom": [[-3.412, 0.316, -14.98], [-6.371, 3.589, -14.98], [-7.739, -0.619, -14.941], [-4.397, 5.28, -14.944], [-5.39, -1.416, -14.95], [-2.928, -2.25, -14.95], [-3.899, 2.728, -14.938], [-2.491, 6.899, -14.925], [-8.225, 1.951, -14.92], [-7.273, -3.052, -14.861], [-1.531, 1.908, -14.838], [-6.786, -5.6, -14.836], [-1.999, 4.375, -13.412], [-5.843, 1.085, -13.48], [-4.911, -3.876, -13.403], [-0.977, -0.589, -13.337], [-3.914, -1.021, -12.778], [-4.986, 3.815, -12.736], [-8.678, 0.505, -12.708], [-7.747, -4.454, -12.545], [-3.932, 6.66, -12.42], [-2.952, 1.593, -12.147], [-6.756, -1.667, -12.127], [-7.772, 3.278, -12.139], [-3.385, 3.998, -10.981], [-1.564, 5.643, -10.945], [-5.86, 5.134, -10.9], [-4.383, -2.487, -10.919], [-2.422, -0.918, -10.842], [-7.217, 0.833, -10.765], [-0.572, 0.603, -10.741], [-5.374, 2.45, -10.697], [-4.873, 0.022, -10.685], [-6.179, -4.059, -10.674], [-1.149, 3.303, -10.647], [-2.121, 7.987, -10.03], [-3.878, 5.934, -9.888], [-3.91, -0.044, -8.414], [-7.671, 0.089, -8.41], [-5.674, 3.31, -8.402], [-5.825, -3.409, -8.343], [-0.034, 0.221, -8.33], [-1.781, 3.326, -8.292], [-3.792, 6.742, -7.791], [-3.94, -2.211, -7.486], [-7.645, -2.154, -7.483], [-3.754, 4.386, -7.46], [-7.628, 4.415, -7.487], [-2.003, 1.128, -7.483], [-5.762, 1.138, -7.459], [-1.804, 7.948, -7.392], [-7.693, -2.221, -5.104], [-1.923, 7.773, -5.104], [-5.77, 1.11, -5.104], [-7.693, 4.442, -5.104], [-1.923, 1.11, -5.104], [-3.846, 4.442, -5.104], [-3.846, -2.221, -5.104], [-5.77, -1.11, -4.318], [-7.693, 2.221, -4.318], [-3.846, 2.221, -4.318], [-5.77, 5.552, -4.318], [-7.693, -4.442, -4.318], [-1.923, 5.552, -4.318], [-1.923, -1.11, -4.318], [-5.77, -1.11, -1.963], [-7.693, 2.221, -1.963], [-3.846, 2.221, -1.963], [-5.77, 5.552, -1.963], [-7.693, -4.442, -1.963], [-1.923, 5.552, -1.963], [-1.923, -1.11, -1.963], [-3.846, 0.0, -1.178], [-5.77, 3.331, -1.178], [-1.923, 3.331, -1.178], [-3.846, 6.662, -1.178], [-5.77, -3.331, -1.178], [-7.693, 0.0, -1.178], [-1.923, 9.993, -1.178], [-3.846, 0.0, 1.178], [-5.77, 3.331, 1.178], [-1.923, 3.331, 1.178], [-3.846, 6.662, 1.178], [-5.77, -3.331, 1.178], [-7.693, 0.0, 1.178], [-1.923, 9.993, 1.178], [-1.923, 1.11, 1.963], [-3.846, 4.442, 1.963], [-7.693, -2.221, 1.963], [-1.923, 7.773, 1.963], [-3.846, -2.221, 1.963], [-5.77, 1.11, 1.963], [-7.693, 4.442, 1.963], [-1.923, 1.11, 4.318], [-3.846, 4.442, 4.318], [-7.693, -2.221, 4.318], [-1.923, 7.773, 4.318], [-3.846, -2.221, 4.318], [-5.77, 1.11, 4.318], [-7.693, 4.442, 4.318], [-7.693, -4.442, 5.104], [-1.923, 5.552, 5.104], [-5.77, -1.11, 5.104], [-7.693, 2.221, 5.104], [-1.923, -1.11, 5.104], [-3.846, 2.221, 5.104], [-5.77, 5.552, 5.104], [-5.866, 5.583, 7.378], [-5.771, -1.061, 7.444], [-2.005, -1.113, 7.462], [-7.666, -4.434, 7.461], [-3.833, 2.291, 7.515], [-1.986, 5.579, 7.484], [-0.048, -0.032, 8.183], [-3.97, 6.626, 8.191], [-5.784, 3.42, 8.246], [-7.704, 2.17, 7.538], [-1.838, 3.355, 8.334], [-5.751, -3.258, 8.32], [-3.857, 0.063, 8.366], [-7.719, -0.077, 8.345], [-1.243, 5.251, 10.063], [-3.62, 5.969, 10.431], [-0.455, 0.106, 10.488], [-4.372, -3.192, 10.528], [-6.72, -2.362, 10.568], [-4.747, -0.803, 10.543], [-5.767, 4.146, 10.536], [-2.761, 0.919, 10.551], [-0.956, 2.654, 10.557], [-7.591, 2.574, 10.648], [-5.243, 1.766, 10.658], [-1.831, 7.55, 10.618], [-6.261, -4.933, 11.763], [-7.098, 0.094, 11.735], [-3.311, 3.401, 11.766], [-2.288, -1.595, 11.919], [-5.159, 5.654, 12.368], [-9.1, 2.334, 12.546], [-4.2, 0.568, 12.512], [-8.151, -2.683, 12.538], [-2.261, 6.144, 13.051], [-5.262, -2.184, 13.075], [-6.18, 2.864, 13.101], [-1.372, 1.22, 13.173], [-6.669, 5.332, 14.574], [-4.218, 4.484, 14.614], [-4.713, 7.041, 14.604], [-8.085, 1.152, 14.652], [-2.851, 8.66, 14.707], [-8.568, 3.732, 14.7], [-3.751, 2.053, 14.675], [-5.726, 0.34, 14.668], [-7.593, -1.27, 14.684], [-1.879, 3.675, 14.696], [-3.271, -0.53, 14.699], [-7.104, -3.839, 14.69], [-5.196, -2.163, 16.22], [-1.374, 1.183, 16.283], [-6.166, 2.845, 16.218], [-2.346, 6.18, 16.219], [-8.104, -2.694, 16.875], [-4.246, 0.622, 16.86], [-9.045, 2.3, 16.863], [-5.221, 5.624, 16.814], [-7.135, 0.06, 17.451], [-3.293, 3.403, 17.462], [-6.171, -4.926, 17.453], [-2.323, -1.612, 17.474], [-6.615, -2.423, 19.058], [-2.763, 0.902, 19.042], [-7.57, 2.565, 19.039], [-3.73, 5.9, 19.015], [-4.742, -0.81, 19.034], [-0.899, 2.528, 19.057], [-5.705, 4.19, 19.012], [-1.86, 7.52, 19.046], [-4.272, -3.235, 19.025], [-0.426, 0.1, 19.045], [-5.24, 1.762, 19.035], [-1.387, 5.093, 19.066], [-7.136, 0.051, 20.624], [-3.284, 3.399, 20.617], [-6.181, -4.917, 20.613], [-2.325, -1.6, 20.637], [-8.094, -2.713, 21.268], [-4.25, 0.629, 21.209], [-9.051, 2.29, 21.222], [-5.215, 5.615, 21.198], [-5.228, -2.146, 21.836], [-1.351, 1.195, 21.86], [-6.183, 2.851, 21.782], [-2.318, 6.154, 21.836]]}}], "notes_on_the_results": {"notes": ["in 1 of its 2 cells the two crystals have mixed, so the interface isn't abrupt: the barrier there is that of the mixed layer found, and not of the contact's own crystal and face, and the interface energy includes the heat of that reaction, as far as this thin cell and short search let it go", "the search could add or remove atoms at the chemical potentials given, as if from a reservoir, and the interface energy includes what that gained; had the two crystals been their only source, with pure elements left over, the same cells would give 0.39 J/m², or less if those elements reacted in turn"]}, "run_times": ["structure search with the learned potential PET-MAD, 2 runs (180 to 193 atoms): 982 to 1,417 s each on 16 vCPUs (AMD EPYC).", "r²SCAN relaxation in our DFT code, 2 runs (180 to 193 atoms): 264 to 314 s each on 16 vCPUs (AMD EPYC).", "r²SCAN single point in our DFT code (180 atoms): 1,240 s on 16 vCPUs (AMD EPYC).", "r²SCAN single point in our DFT code (193 atoms): 195 s on 60 vCPUs (Intel Xeon)."]}